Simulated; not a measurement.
{"formula": "MoIr2Zn", "space_group": "P4/mmm", "property": "orbital make-up of the electronic states", "method": {"name": "r²SCAN, with Löwdin's projections of the states", "program": "our DFT code", "known_error": "In our tests on 61 crystals, our DFT code and VASP agreed within 0.05 eV on a centre and 1 point on a share nine times in ten, but another choice of orbitals often changes a share by 10 to 60% of itself, and typically moves a centre by 0.1 eV, or by 0.3 for an early metal's d and 0.7 for a metal's p."}, "notes": ["Our DFT code projects the states on free atoms' orbitals, made orthogonal by Löwdin's method, and our own script averages over energy, so counts and shares are approximate.", "A shell's centre is the mean energy of the middle 80% of its filled states, over all its element's atoms, and its marks are the means around their 10% and 90% points. Its count includes its share of the bonds, so a formally empty shell has one too.", "In our tests against measurement (in arXiv:1505.05245 and arXiv:2007.11150), r²SCAN put the d states of Zn and Cd 1.6 to 3.2 eV too high.", "Energies are from the Fermi level, and states are counted down to −12 eV, or −17 for Mo 4d and Zn 3d. A shell may have gaps between its marks, so its centre is a mean and needn't be a level. Weight in a distant band can pull a mark far out, and the centre too.", "Densities of states are of both spins, and are converged to about 5%, except beside narrow peaks and in dips. Those at the Fermi level are averaged over about 0.1 eV, so beside a steep edge they take in its tail.", "The rest of the states lies in shells that aren't named, such as most elements' outer s, or in no orbital, as between the atoms. Most metals' empty p shells aren't projected on, so their neighbours' counts and shares take in part of that weight.", "These states are calculated without spin–orbit coupling, which would split Ir 5d."], "values": {"filled_shells": {"Mo 4d": {"electrons_per_atom": 5.1, "centre_eV": -3.12, "lower_mark_eV": -5.6, "upper_mark_eV": -0.6}, "Ir 5d": {"electrons_per_atom": 8.1, "centre_eV": -3.06, "lower_mark_eV": -5.7, "upper_mark_eV": -0.9}, "Zn 3d": {"electrons_per_atom": 10.0, "centre_eV": -7.19, "lower_mark_eV": -7.6, "upper_mark_eV": -5.9}}, "states_at_the_fermi_level_per_eV_per_atom": 0.48, "mean_states_per_eV_per_atom_in_ranges_from_the_fermi_level": {"−1.5 to 0 eV": 0.87, "−0.3 to 0 eV": 0.58, "0 to 0.3 eV": 0.4, "0 to 1.5 eV": 0.43}, "shares_at_the_fermi_level_percent": {"Ir 5d": 52, "Mo 4d": 34, "Zn 3d": 1, "the rest": 13}, "states_at_the_fermi_level_per_eV_per_atom_of_its_element": {"Mo 4d": 0.66, "Ir 5d": 0.5, "Zn 3d": 0.017}}, "structure": {"cell": {"a": 2.816, "c": 7.167}, "sites": [["Mo", "1a", 0, 0, 0], ["Ir", "2h", 0.5, 0.5, 0.254], ["Zn", "1b", 0, 0, 0.5]], "relaxed_in": "r²SCAN", "starting_structure": "a calculated one from the Alexandria database"}, "ground_state": {"method": "r²SCAN", "program": "our DFT code", "energy_above_hull_meV_per_atom": 6, "magnetic_order": "none"}, "notes_on_the_results": {"notes": ["Within 1.5 eV of the Fermi level the density of states, per eV and atom and averaged over about 0.1 eV, is highest (1.12) at the lower end of that range. Within 1.5 eV of the Fermi level it is lowest (0.29) at +0.50 eV."]}, "run_times": {"this_property": ["Our DFT code, r²SCAN single point with density of states (4 atoms, 845 k-points, 4,761-point k-mesh for the density of states): 19 s on 4 vCPUs (AMD EPYC)."]}}